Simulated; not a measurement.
{"formula": "GaTaO4", "space_group": "P2/c", "property": "dielectric response", "method": {"name": "r²SCAN perturbation theory, at 0 K", "program": "dft", "known_error": "In our tests against measurements, in r²SCAN, electronic permittivities under 5, in transition metals' compounds, were typically 10% off (4 crystals), and static ones from 20 to 40 were 16% off (20, mostly measured at room temperature)."}, "notes": ["The indices and the reflectance, at normal incidence, hold well below the gap and above the vibrations, and the polarisability is by Clausius and Mossotti's relation. A single permittivity is a mean over directions, and the single index and the reflectance follow from the mean electronic permittivity. The principal indices are listed lowest first, and the birefringence is their spread.", "Tensors have x along a and y in the plane of a and b, and a Born tensor is that of the atom at its site's listed position, with a row for each direction of the field. An element's sites are numbered in the structure's order.", "The listed frequencies are harmonic, at Γ and transverse, with each degenerate set given once. Stability away from Γ wasn't calculated.", "The values leave out spin–orbit coupling.", "The remaining notes are on the crystal's structure and ground state.", "In a wide-gap oxide of Ti, V, Nb, Ta, Mo or W, the gap in r²SCAN is typically 0 to 15% below the measured edge of absorption, by our tests."], "structure": {"cell": {"a": 4.595, "b": 5.574, "c": 4.966, "beta": 90.53}, "sites": [["Ga", "2e", 0, 0.1617, 0.25], ["Ta", "2f", 0.5, 0.6797, 0.25], ["O", "4g", 0.229, 0.1139, 0.9207], ["O", "4g", 0.2718, 0.386, 0.4194]], "relaxed_in": "r²SCAN", "starting_structure": "a calculated one from the Materials Cloud three-dimensional crystals database, as copied in the data set Massive Atomic Diversity"}, "values": {"static_permittivity": 21.3, "electronic_permittivity": 4.63, "ionic_permittivity": 16.7, "refractive_index": 2.15, "principal_refractive_indices": [2.114, 2.115, 2.222], "birefringence": 0.108, "reflectance_below_the_gap": 0.133, "electronic_polarisability_Å3_per_formula_unit": 8.31, "static_permittivity_tensor": [[19.9, 0, -2.4], [0, 19.0, 0], [-2.4, 0, 24.9]], "electronic_permittivity_tensor": [[4.51, 0, -0.12], [0, 4.47, 0], [-0.12, 0, 4.9]], "born_charges_e": [{"site": "Ga", "mean": 3.9, "tensor": [[4.38, 0, 0.08], [0, 3.71, 0], [-0.01, 0, 3.63]]}, {"site": "Ta", "mean": 6.15, "tensor": [[5.36, 0, -0.42], [0, 5.94, 0], [-0.35, 0, 7.14]]}, {"site": "O1", "mean": -2.49, "tensor": [[-2.69, -1.1, 0.82], [-1.2, -2.55, 0.56], [0.89, 0.44, -2.24]]}, {"site": "O2", "mean": -2.53, "tensor": [[-2.18, -0.59, -0.65], [-0.56, -2.27, 0.46], [-0.71, 0.65, -3.14]]}], "infrared_active_frequencies_cm-1": [193, 224, 224, 231, 265, 283, 345, 367, 477, 481, 517, 543, 591, 626, 776], "permittivity_that_each_adds": [1.33, 0.37, 0.07, 3.58, 3.57, 3.86, 0.65, 0.06, 0.49, 1.17, 0.19, 0.3, 0.97, 0.03, 0.03], "other_optical_frequencies_cm-1": [116, 132, 164, 208, 231, 251, 324, 331, 352, 381, 419, 449, 491, 523, 635, 662, 726, 841], "highest_polar_longitudinal_frequency_cm-1": 820}, "ground_state": {"method": "r²SCAN", "program": "dft", "energy_above_hull_meV_per_atom": 0, "magnetic_order": "none"}, "notes_on_the_results": {"notes": ["Of the 16.7 that the ions add to the mean permittivity, 3.86 comes from the vibration at 283 cm⁻¹ (kinetic energy 81% O and 11% Ga), 3.58 from that at 231 cm⁻¹ (83% O and 12% Ga) and 3.57 from that at 265 cm⁻¹ (50% O and 43% Ga). The lowest vibration that adds 0.1 or more is at 193 cm⁻¹ (40% Ga, 37% Ta and 23% O), and adds 1.33. The polar vibrations' mean frequency, weighted by what each adds and taken over inverse squares, is 270 cm⁻¹.", "The lowest optical vibration's kinetic energy is 88% Ta, and the highest one's 99% O.", "The structure's symmetry forbids piezoelectricity."]}, "run_times": {"this_property": ["r²SCAN DFPT Γ-point phonons, permittivity and Born charges with their ground state (12 atoms, 72 k-points, 288-point k-mesh for the field's response in a reduced basis): 5.2 min on 16 vCPUs (Intel Xeon)."]}}